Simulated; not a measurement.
{"defect": "a regular O atom, as a place where a carrier may trap itself", "place": "1.0 Å into the amorphous Al₂O₃ from interface 2, amorphous InGaZnO₄ over amorphous Al₂O₃", "stack": "amorphous Al₂O₃ on amorphous InGaZnO₄", "series": ["regular sites of one stack as traps, in a stack of amorphous Al₂O₃ on amorphous InGaZnO₄"], "model": "The clean cell has 270 atoms and is 11.0 × 11.0 Å in the plane. It repeats 14 Å of amorphous InGaZnO₄ and 11 Å of amorphous Al₂O₃, with no vacuum. The periodic stack has 14 Å of amorphous InGaZnO₄ and 11 Å of amorphous Al₂O₃, with two abrupt interfaces and no hydrogen. Both glasses were melted and quenched together, with walls to keep their cations from mixing, on the learned potential NEP89, and then annealed on the learned potential PET-MAD, while a restraint kept the layers from polarising along the normal. This one was chosen from 8 that r²SCAN relaxed, by their energies, gaps, built-in fields and odd coordinations. r²SCAN aged it by keeping whichever of 630 local disturbances lowered it, and relaxed its atoms and its period at a fixed area. The disorder of so small a cell leaves a built-in field of about 0.4 V/nm in the amorphous InGaZnO₄, in r²SCAN. It is one model of many possible local structures.", "method": "Plane-wave PAW DFT in our DFT code, with waves that fade out about a cutoff of 510 eV and end at 561, the one k-point (¼, ¼, ¼) and 0.01 eV of Gaussian smearing. The meta-GGA r²SCAN and the screened hybrid HSE06 each relaxed all the atoms, at a fixed lattice. The learned potential PET-MAD, which knows no charge, relaxed 42 starts near this site and proposed 8 forms. Rough neutral single points, and then the relaxed states' orbitals, suggested which charges could be stable with the Fermi level between about -0.1 and 4.2 eV on HSE06's scale below. No charge past ±4 was tried, nor past ±2 in a cell that differs from the clean one only by an O atom or an added H. r²SCAN relaxed the likeliest forms, and some that were built by rule, with the charge +1 or 0. In each charge that it held, it also relaxed any new form among the lowest two that another learned potential found from those forms and 32 or more distortions. That search had two rounds, whose starts and forms are counted together, repeats included. The second had more and other distortions, and handed up to twice as many forms to r²SCAN. HSE06 relaxed the lowest of them and further starts, with the charge +1 or 0. Each charge's lowest state was then solved again, in every functional, with a free spin and a search for lower electronic states. A charge counts only if it stays at the defect. Its periodic images are removed by this study's own solution of Komsa and Pasquarello's model, with a Gaussian charge and a fitted dipole between layers of calculated permittivity, lined up at the far atoms. As a check, HSE06 relaxed each state again in a cell of twice the area, without that search. A layer's band edges are calculated apart, in the same functional on a k-mesh, and lined up by the potential at its inner atoms. They are the bulk material's, and lack a thin layer's confinement, though a monolayer's are those of the lone sheet. A crystal's have r²SCAN's shift from spin–orbit coupling, which nothing else has, and a glass's lie in the tails of its bands. No energy has vibrations or temperature.", "known_errors": "Against 10 measured levels of dangling bonds at Si and SiC under SiO₂, HSE06 was 0.58 eV off on average (28% of the gap). That failed our check, as it did no better between like cases than predicting no change. On Si its +1/0 levels were on average 0.31 eV too low (28%), and its 0/−1 levels 0.13 eV too high (12%). On SiC those of a C adatom over a second-layer C, which may not be the measured centre, were 2.01 eV too high (62%). Against 46 measured levels of main-group defects in bulk crystals, placed in the middle of such stacks' channels, HSE06 gave a value for 43, and was 0.13 eV off on average (7% of the gap). That missed our marks, but beat predicting no change between like cases. Against 24 measured levels of transition metals placed likewise, HSE06 was 0.18 eV off on average (13% of the gap). That passed our check. Against 9 measured levels in insulators, which are less surely assigned, HSE06 gave a value for 7, and was 0.54 eV off on average (8% of the insulator's calculated gap), mostly too low. That missed our marks, but beat predicting no change between like cases. Against 36 measured valence offsets at insulators, HSE06 was 0.73 eV off on average (36% of their size), mostly too low. That missed our marks, but beat predicting no change between like cases. HSE06's isotropic hyperfine couplings were a median of 22% from 9 measured ones. That missed our marks, but beat predicting no change between like cases. This stack's HSE06 barrier for holes from amorphous InGaZnO₄ into amorphous Al₂O₃, as a mean over its interfaces, is 1.21 eV (127%) under one laboratory's measurement, and has the opposite sign, so which side's band edge is the higher is probably wrong here. A 4×4 k-mesh moved r²SCAN's formation energies of seven defects by up to 0.03 eV (about 1%) in a stack on Si that is 12 Å wide, and a Si vacancy's by 0.18 eV (about 5%) in one of 11 Å. The search for forms had one round unless the method says two, and it can miss a lower one, above all in a glass. After one round, a harder search put some charge over 0.1 eV lower in r²SCAN in 18 of 70 random defects, by 0.55 eV on average (19% of those formation energies) and up to 1.3. After two, a third round did so in 8 of 50 others, by 0.47 eV on average (23% of those formation energies) and up to 1.0. A state with fewer than two unpaired electrons had our DFT code's light search for lower electronic states, and its standard one lowered none of 180 such states. In 139 defects, VASP's r²SCAN levels on the same structures differed by 0.02 eV on average (0.8% of the first layer's HSE06 gap).", "notes": ["The clean stack has this site as it stands, so the formation energies are only those of charging or reshaping it.", "None of the other charges that were tried gave HSE06 a deep level in that range. This cell can't show a shallow level.", "The defect may have further levels in its own layer's wider gap, since a charge whose orbital lies in the bands of amorphous InGaZnO₄ can't be kept on it here.", "In HSE06 the valence band of amorphous Al₂O₃ reaches into the gap of amorphous InGaZnO₄, to 0.17 eV, so a level or a Fermi level under that lies in that band."], "conventions": "Edges, levels and orbitals count from each functional's own valence edge of amorphous InGaZnO₄, where that layer comes nearest to the defect. A formation energy has the Fermi level there. Atoms keep their numbers in the clean stack. The near atoms' places count from the defect's centre, with z across the layers. Each is at its periodic image nearest that, so a bond may cross the cell's edge. An IAO charge is an atom's charge in our DFT code's intrinsic atomic orbitals.", "the_site_in_the_clean_stack_in_HSE06": {"atoms": [{"atom": "O118", "bonds_angstrom": ["Al 1.771", "Al 1.880", "In 2.121"], "bond_angles_degrees": [96.5, 125.9, 136.6], "iao_charge": -0.88}]}, "band_edges_eV": {"HSE06": {"amorphous InGaZnO₄": {"valence": 0.0, "conduction": 2.62}, "amorphous Al₂O₃": {"valence": 0.17, "conduction": 5.6}}, "HISS": {"amorphous InGaZnO₄": {"valence": 0.0, "conduction": 3.55}, "amorphous Al₂O₃": {"valence": 0.1, "conduction": 6.61}}, "TASK": {"amorphous InGaZnO₄": {"valence": 0.0, "conduction": 2.47}, "amorphous Al₂O₃": {"valence": 0.06, "conduction": 6.18}}, "r²SCAN": {"amorphous InGaZnO₄": {"valence": 0.0, "conduction": 1.51}, "amorphous Al₂O₃": {"valence": 0.14, "conduction": 4.51}}}, "lowest held charges as the Fermi level rises through the gap of amorphous InGaZnO₄": {"HSE06": ["0"], "HISS": ["0"], "TASK": ["0"], "r²SCAN": ["0"]}, "charge_states": [{"charge": "0", "formation_energy_eV": {"HSE06": 0.0, "HISS": 0.0, "r²SCAN": 0.0}, "in_HSE06": {"net_spin_moment_mu_B": 0, "atoms": [{"atom": "O118", "bonds_angstrom": {"Al191": 1.771, "Al143": 1.88, "In27": 2.121}, "bond_angles_degrees": [96.5, 125.9, 136.6], "iao_charge": -0.88, "iao_charge_in_the_clean_stack": -0.88}], "largest_move_of_a_host_atom_angstrom": {"within 5 Å": 0.0, "beyond": 0.0}, "included_correction_for_periodic_images_eV": 0.0, "near_atoms_angstrom": {"O118": [0.0, 0.0, 0.0], "Al191": [0.08, -0.11, -1.77], "Al143": [1.65, -0.83, 0.34], "In27": [-1.48, 0.48, 1.45], "O86": [1.54, -1.09, -1.55], "O235": [-1.38, -1.02, -2.17], "O96": [1.78, -0.25, 2.13], "O89": [2.63, 1.14, 0.43], "O136": [1.13, -2.66, 0.54], "O257": [-0.23, 1.92, 2.24], "O116": [-1.01, -1.26, 2.59], "Ga5": [1.63, 1.84, 2.03], "O255": [0.31, 1.1, -3.04], "O73": [0.98, 2.98, -1.08], "Al173": [-1.6, -2.62, -1.37], "Zn55": [-0.52, -2.93, 1.63], "O69": [-3.06, 1.65, 0.54]}}, "change of HSE06's formation energy in a cell of twice the area, eV": 0.0}], "charges_tried_and_not_held": {"HSE06": {"+1": "the charge or a change of bonds went elsewhere in the stack"}, "r²SCAN": {"+1": "the charge or a change of bonds went elsewhere in the stack"}}, "run_times": ["r²SCAN relaxation in our DFT code (270 atoms): 71 s on 16 vCPUs (AMD EPYC).", "search of the defect's forms with the learned potential PET-MAD, 2 runs (270 atoms): 142 to 245 s each on 16 vCPUs (AMD EPYC, Intel Xeon).", "r²SCAN single point with a search for lower states in our DFT code (270 atoms): 135 s on 16 vCPUs (AMD EPYC).", "r²SCAN rough single points on the proposed forms in our DFT code, 2 runs (270 atoms): 139 to 181 s each on 16 vCPUs (Intel Xeon 6975P-C).", "r²SCAN relaxation in our DFT code, 4 runs (270 atoms): 10 to 37 s each on one H100.", "relaxations with a learned potential, and not DFT, 2 runs (270 atoms): 8 to 14 s each on one shared H100.", "r²SCAN single point with a search for lower states in our DFT code (270 atoms): 15 s on one H100.", "HSE06 relaxation in our DFT code (270 atoms): 19 s on one H200.", "HSE06 single point with a search for lower states in our DFT code (270 atoms): 35 s on one H200.", "HSE06 relaxation in our DFT code, 3 runs (270 to 540 atoms): 14 to 91 s each on one H100.", "HSE06 single point with a search for lower states in our DFT code (270 atoms): 40 s on one H100.", "HISS single point with a search for lower states in our DFT code, 2 runs (270 atoms): 51 to 63 s each on one H100.", "TASK single point with a search for lower states in our DFT code (270 atoms): 19 s on one H100.", "TASK single point with a search for lower states in our DFT code (270 atoms): 129 s on 16 vCPUs (AMD EPYC).", "HSE06 relaxation in our DFT code (540 atoms): 555 s on 60 vCPUs (Intel Xeon)."]}